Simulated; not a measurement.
{"formula": "Na2UNpN4", "space_group": "P2/m", "property": "effective masses", "method": {"name": "r²SCAN without spin–orbit coupling or phonons, as the bare bands' conductivity masses, averaged over each edge's carriers at 300 K", "program": "The DFT code and BoltzTraP2 26.3.1", "known_error": "We have no test on magnets or on f bands, whose masses depend strongly on the functional."}, "notes": ["A carrier's mass is the harmonic mean over directions.", "The distance to the next band is the least at one k-point, among the states within 0.1 eV of the edge.", "The moments are held in their order, which a real crystal may have lost at 300 K. Another order, even of nearly the same energy, can halve or double a heavy mass.", "Values are capped at 50 mₑ. A heavier mass is only rough, and the interpolation's noise can make it far too light.", "In reality an actinide's 5f bands are much changed by spin–orbit coupling and by correlation, which are left out, so the figures for any edge that is made of them are only a rough guide.", "The remaining notes are on the crystal's structure and ground state.", "A partly filled 5f shell has several states in r²SCAN, and a calculation can end in one that is up to 0.1 eV per atom above the lowest, with another gap and another ranking of the magnetic orders. In our tests against measurement, r²SCAN bound U₂N₃ too strongly, by 0.12 to 0.15 eV per atom, though it had UN's formation energy right.", "The ground state's moments on uranium and neptunium are the spins alone, without the orbital moments that spin–orbit coupling brings. The real moments on uranium and neptunium, and their order, may be quite different, or they may vanish.", "r²SCAN puts the filled 5f levels of uranium and neptunium too high and the empty ones too low, so the real gap may be much wider than r²SCAN's.", "With spin–orbit coupling a gap in r²SCAN is usually too narrow, so it needn't be nearer the real one than the gap without.", "r²SCAN can choose the wrong magnetic order, or give one to a crystal that really has none."], "caution": "Some of these results are doubtful; see the notes after them.", "structure": {"cell": {"a": 5.975, "b": 3.487, "c": 6.119, "beta": 110.55}, "sites": [["Na", "1a", 0, 0, 0], ["Na", "1f", 0, 0.5, 0.5], ["U", "1e", 0.5, 0.5, 0], ["Np", "1g", 0.5, 0, 0.5], ["N", "2m", 0.3136, 0, 0.7825], ["N", "2n", 0.3204, 0.5, 0.264]], "relaxed_in": "r²SCAN", "starting_structure": "a calculated one from the Alexandria database"}, "values": {"electron_mass_mₑ": 2.1, "electron_masses_by_direction_mₑ": {"along b": 0.71, "at 11° from a": "over 50", "at 11° from the normal to the ab plane": "over 50"}, "electron_density_of_states_mass_mₑ": 11, "effective_density_of_conduction_states_at_300_K_per_cm3": 9.8e+20, "distance_to_the_next_conduction_band_of_its_spin_eV": 0.44, "hole_mass_mₑ": 2.9, "hole_masses_by_direction_mₑ": {"along b": 0.97, "at 9° from the normal to the ab plane": "over 50", "at 9° from a": "over 50"}, "hole_density_of_states_mass_mₑ": 12, "effective_density_of_valence_states_at_300_K_per_cm3": 1.1e+21, "distance_to_the_next_valence_band_of_its_spin_eV": 0.49}, "ground_state": {"method": "r²SCAN", "program": "dft", "energy_above_hull_meV_per_atom": 1, "magnetic_order": "antiferromagnetic"}, "notes_on_the_results": {"notes": ["Spin–orbit coupling, which is left out, takes much of r²SCAN's gap, so the real masses may be far from these, and even several times lighter.", "Electrons: 0.71 mₑ along b, 360 at 11° from a and 670 at 11° from the normal to the ab plane, with a harmonic mean of 2.11. Their density-of-states mass, with all bands and valleys, is 11.5 mₑ. At the edge's own wavevector, the next band of its spin lies 0.62 eV higher. Among the states within 0.1 eV of the edge, that vertical distance falls to about 0.44 eV.", "Holes: 0.97 mₑ along b, 150 at 9° from the normal to the ab plane and 200 at 9° from a, with a harmonic mean of 2.88. Their density-of-states mass, with all bands and valleys, is 12.4 mₑ. At the edge's own wavevector, the next band of its spin lies 0.63 eV lower. Among the states within 0.1 eV of the edge, that vertical distance falls to about 0.49 eV.", "HSE06 puts a band edge in another valley, so the masses may differ from these.", "The gap of these bands, 0.12 eV, is well under HSE06's, 1.30, so their edges may be other states than the real ones, or have other shapes.", "The magnetic cell is twice as large as the crystal's primitive cell. That folds the bands, so the next band can be the same one, brought from another wavevector."]}, "run_times": {"this_property": ["r²SCAN single point with band energies, 7 runs (16 atoms, 168 k-points, spin-polarised): from 76 s (bands at 2 k-points) to 5.3 min (bands at 65 k-points) on 16 vCPUs, summing to 24 min.", "BoltzTraP2, band interpolation and Boltzmann transport (16 atoms, 6 bands, 688 irreducible k-points): 29 s on 4 vCPUs (Intel Xeon).", "Together these used 6.5 vCPU-hours."]}}